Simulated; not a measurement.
{"formula": "LiPaF6", "space_group": "R-3", "property": "relaxed structure and formation energy", "method": {"name": "r²SCAN", "program": "dft", "known_error": "On compounds of Pa to Cm in our tests, with or without rVV10, it missed over 50 measured formation enthalpies by 0.07 to 0.08 eV per atom and 147 volumes by 2.2% on average. Its competing phases and elements may have used any of our builds. Put on one zero, their energies agreed within 0.13 meV per atom in nine of ten, but about one magnetic run in fifty ended in another state."}, "notes": ["A learned potential took the relaxation's first steps, and DFT finished it. No distortion of lower symmetry was looked for, except any that an order of spins or orbitals brings, so the crystal may be unstable against one.", "The values with spin–orbit coupling rest on a further run, with no atom moved. All the others leave it out. With Pa to Cm we haven't tested the coupling's effect on the formation energy against measurement, and it can differ much between functionals and between programs.", "The hull is built from a list of measured and predicted phases of these elements, in the same method. Most of those were relaxed by a learned potential and then loosely by DFT, which in a few left the potential's cell as it was.", "In our tests the cohesive energies of Th to Cm missed by up to 1 eV per atom.", "The formation energy is relative to bcc Li, tetragonal Pa and F₂ molecules.", "Few compounds of Pa have been made, so a missing competing phase is likelier than usual.", "Protactinium has no stable isotope, so this crystal is radioactive.", "Where empty 5f levels set the gap, that in r²SCAN can be far narrower than a hybrid functional's, and we haven't tested it against measurement.", "With spin–orbit coupling a gap in r²SCAN is usually too narrow, so it needn't be nearer the real one than the gap without."], "structure": {"cell": {"a": 5.208, "c": 14.435}, "sites": [["Li", "3a", 0, 0, 0], ["Pa", "3b", 0, 0, 0.5], ["F", "18f", 0.0338, 0.3453, 0.5844]], "relaxed_in": "r²SCAN", "before_relaxation": {"source": "a calculated one from the Open Quantum Materials Database", "space_group": "R-3", "cell": {"a": 4.95, "c": 13.793}, "sites": [["Li", "3a", 0, 0, 0], ["Pa", "3b", 0, 0, 0.5], ["F", "18f", 0.0046, 0.3528, 0.5861]]}}, "values": {"formation_energy_eV_per_atom": -3.839, "energy_above_hull_meV_per_atom": 0, "cohesive_energy_eV_per_atom": 5.49, "band_gap_eV": 4.8, "gap_is_direct": true, "least_direct_gap_eV": 4.8, "density_g_per_cm3": 5.17, "volume_Å3_per_atom": 14.13, "magnetic_order": "none", "formation_energy_with_spin_orbit_eV_per_atom": -3.855, "band_gap_with_spin_orbit_eV": 4.55, "least_direct_gap_with_spin_orbit_eV": 4.55, "dimensions_of_bonding": 3, "is_polar": false, "nearest_neighbours_Å": {"Li–F": 2.01, "Pa–F": 2.11}, "neighbours": {"Li": "6 F at 2.01 Å [LiF₆ octahedron]", "Pa": "6 F at 2.11 Å [PaF₆ octahedron]", "F": "1 Li at 2.01 Å and 1 Pa at 2.11 Å"}, "shortest_distances_of_other_pairs_Å": {"Li–Pa": 3.85}, "lowest_mixture_of_other_formulas": [{"formula": "Li2PaF7", "space_group": "C2/c", "share_of_atoms": 0.625, "formation_energy_eV_per_atom": -3.695, "structure_is_by_analogy": true}, {"formula": "PaF5", "space_group": "I-42d", "share_of_atoms": 0.375, "formation_energy_eV_per_atom": -4.028, "structure_is_from": "our own calculations"}], "energy_above_that_mixture_meV_per_atom": -19}, "notes_on_the_results": {"notes": ["Through its 6 F, Li shares corners with 6 Pa. Through its 6 F, Pa shares corners with 6 Li.", "Learned potentials relaxed some other structures of this formula and put them higher, and DFT didn't calculate them. The nearest is in space group Cmme, and is estimated to lie about 190 meV per atom higher.", "The relaxed crystal is itself among the listed phases, one from OQMD.", "No moments survive from a start with parallel spins.", "The band gap is direct, at the zone-boundary point k = (0.5, 0, 0.5). Here k is in the reciprocal axes of the conventional cell."]}, "run_times": {"relaxation_and_ground_state": ["The learned potential PET-MAD, first guess at the structure, which DFT may not use (8 atoms): 11 s on 4 vCPUs (Intel Xeon).", "r²SCAN single point, 3 runs (8 atoms): from 6 s (4×4×4 k-mesh) to 9 s (7×7×7 k-mesh) on 4 vCPUs (AMD EPYC), summing to 22 s.", "r²SCAN relaxation (8 atoms, 98 k-points, 6 steps): 11 s on 4 vCPUs (AMD EPYC).", "r²SCAN single point with band energies, 3 runs (8 atoms, 98 k-points): from 5 s (bands at 24 k-points) to 10 s (bands at 30 k-points) on 4 vCPUs (AMD EPYC), summing to 24 s.", "r²SCAN+SOC single point with band energies (8 atoms, 4×4×4 k-mesh, bands at 9 k-points): 9 s on 4 vCPUs (AMD EPYC).", "r²SCAN+SOC single point with band energies (8 atoms, 4×4×4 k-mesh, with a search for the band edges over many further k-points): 7 s on 16 vCPUs (AMD EPYC).", "Together these used 7.0 vCPU-minutes."]}}